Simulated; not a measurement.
{"formula": "In3Sn2", "space_group": "R-3m", "property": "optical response and colour of a metal", "method": {"name": "r²SCAN", "program": "dft", "known_error": "In our tests on 21 metals, its reflectance near 633 nm missed the measured one by 4 percentage points in the median, but by 19 to 28 in copper, TiN and AuAl₂, and in an earlier test by 38 in VN."}, "notes": ["The spectrum is that of independent particles, without local fields or spin–orbit coupling. The free electrons' damping isn't calculated, but taken as 0.1 eV. The transitions between bands are smeared by 0.1 eV, and their lifetimes, which would smooth peaks and dips, are left out.", "A reflectance is a flat surface's at normal incidence, and the colour is that of its mirror reflection in daylight. They and ε are means over polarisations. The film is free-standing and has that mean ε, and the sunlight is AM1.5G. The sphere is far smaller than the wavelength, and a value for a range is a mean over photon energy.", "The lowest plasmon is taken as the first energy at which ε₁ rises through zero with an ε₂ under 2, or under 5 if that zero is sharp. The strongest peak of energy loss can lie far higher. Over 8 eV ε₁ often grazes zero, so the plasmon can be many eV wide, and another zero could have counted. Its energy hasn't been tested against measurement.", "The remaining notes are on the crystal's structure and ground state.", "r²SCAN puts grey tin, the reference for Sn, about 0.1 eV per atom too far below white tin, the metal (against the real difference in Mehl et al., arXiv:2010.07168). So a metal's formation energy can be about 0.1 eV too high for each Sn atom, as our fit to measured intermetallics also finds, with a wide scatter. That changes its energy above the hull only where elemental Sn is a competing phase."], "values": {"unscreened_plasma_energy_of_free_electrons_eV": 9.56, "least_unscreened_plasma_energy_over_polarisations_eV": 9.11, "polarisation_of_plasmon_and_onset": "none, as they are those of the mean ε", "lowest_plasmon_eV": 11.82, "interband_onset_eV": null, "reflectance_percent": {"450 nm": 88, "550 nm": 88, "633 nm": 88, "650 nm": 87}, "permittivity_at_633_nm": {"ε1": -42, "ε2": 21}, "interband_ε2": {"0.5 eV": 170, "0.75 eV": 83, "1 eV": 48, "1.25 eV": 34, "1.5 eV": 32, "2 eV": 19, "3 eV": 6.0, "5 eV": 1.1}, "plasmonic_quality_−ε1/ε2_at_633_nm": 2.0, "colour_CIELAB": {"L*": 95, "a*": 0, "b*": 0, "C*": 0}, "sunlight_absorbed_by_an_opaque_piece_percent": 11, "daylight_through_a_10_nm_film_percent": 12, "width_of_hyperbolic_range_eV": 0.0, "absorption_of_a_small_sphere_in_water_um2_per_um3": {"400 to 700 nm": 4.0, "700 to 1350 nm": 1.1}, "mean_interband_ε2_from_800_to_2500_nm": 64}, "structure": {"cell": {"a": 3.342, "c": 41.536}, "sites": [["In", "3a", 0, 0, 0], ["In", "6c", 0, 0, 0.4], ["Sn", "6c", 0, 0, 0.1996]], "relaxed_in": "r²SCAN", "starting_structure": "a calculated one from the Alexandria database"}, "ground_state": {"method": "r²SCAN", "program": "dft", "energy_above_hull_meV_per_atom": 111, "magnetic_order": "none"}, "notes_on_the_results": {"notes": ["The free electrons' plasma energy is 9.56 eV (9.8 across c and 9.1 along c). With the transitions between bands, the lowest plasmon lies at 11.82 eV, where the mean ε₁ rises through zero and ε₂, with the free electrons' part, is 0.12.", "The mean ε₂ of the transitions between bands is already over 1 at 0.3 eV, the lowest energy that is looked at, so no onset is given. A clear window, in which it stays under 1 just above the plasmon, is looked for only where the plasmon lies under 5 eV.", "The absorption of a small sphere of it in water has no strong, clear peak between 0.5 and 5 eV, but rises to 54 μm² per μm³ by 5 eV. The sphere's plasmon needs ε₁ near −3.5 and a small ε₂."]}, "run_times": {"this_property": ["r²SCAN single point with independent-particle optics (5 atoms, 578 k-points, 289-point k-mesh for the optics, 76 bands, k·p interpolation between the k-points): 2.0 min on 4 vCPUs (AMD EPYC)."]}}